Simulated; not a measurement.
{"material": "amorphous SiO₂/largely crystalline HfO₂ with an oxide layer of Th, at 10.9×10¹⁴ cations/cm²", "family": "thinner and thicker dipole layers between amorphous silica and largely crystalline hafnia", "design": {"dopant": "Th", "codopant": null, "share": 50, "cations": 12}, "added_cations_1e14_per_cm2": {"Th": 10.88}, "method": "Learned potentials made this structure. NEP89 quenched the two films, and PET-MAD relaxed them, and then, with every mass set to 25 u, melted the middle of the stack at 5000 K, held it at 3200 K for 4.5 ps, cooled it to 1400 K in 9 ps and then to 100 K, and relaxed it. r²SCAN at 500 eV (PAW, Γ point, dipole correction) then relaxed it for up to 12 steps, towards 0.12 eV/Å. Atoms tagged 0 stayed where the potentials put them, and those tagged 2 moved as one body. The undoped stacks' and crystalline oxides' values were calculated beforehand in the DFT code, with the same PAW files. A threshold shift is the vacuum step of a blank, which is the same stack with a layer of HfO₂, less this stack's. The blank's layer has as many cations as this one. What HSE06 adds to the blank is taken from a blank with eight. No cell was tested for whether bonds still join the silica to the hafnia.", "check_against_measurements": "At this dose the method failed its check. With La, Al and Y, mean shifts from the blank were 0.37 V off, where predicting no shift gives 0.29, though the three came out in the measured order. From the stack with no layer, which wasn't the check's zero, they were 0.20 V off. The measured values were interpolated or scaled from other doses, and the other elements and quantities are unchecked at this one. No measured shift was compared for Th.", "limits": "There is no silicon channel, gate metal or fixed charge, and the layer was put at the interface by hand. The potentials have no explicit long-range electrostatics. PET-MAD's energies favour large dipoles more than r²SCAN's do, so it probably exaggerates differences between layers. The slab's free faces can set its gap. The melt's height is fixed by an assumed volume for each oxide, which the added thickness mostly repeats.", "note": "This is one small glass. Its step scatters from glass to glass by 0.6 to 1.2 V, depending on the layer, so only the mean of many is a prediction. A state's shares are as the DFT code divides it among the atoms, and another division would give other shares.", "zero_of_the_shifts": "The blank only adds HfO₂ to HfO₂, which should shift nothing, yet its vacuum step lies 0.41 ± 0.05 V from that of the stack with no layer, for an unknown cause. So the zero of these shifts is unsure by about that much, and those from the blank were mostly more negative than the measured ones.", "threshold_shift_of_all_cells_V": {"mean": -0.515, "standard_error": 0.069, "cells": 127, "mean_from_the_stack_with_no_layer": -0.105}, "r2SCAN": {"vacuum_step_hafnia_less_silica_eV": 0.263, "slab_gap_eV": 3.393, "highest_filled_state_shares": {"O": 0.96, "Si": 0.0, "Hf": 0.04, "Th": 0.0}, "lowest_empty_state_shares": {"O": 0.45, "Si": 0.05, "Hf": 0.02, "Th": 0.47}, "threshold_shift_V": -2.094, "largest_force_left_eV_per_angstrom": 0.313, "dopants": {"Th": {"effective_coordination_number": 5.86, "oxygen_bond_angstrom": 2.359, "share_of_its_oxygens_on_Si": 0.22, "share_of_its_oxygens_on_Hf": 0.7}}, "Si_O_Si_bridges": 42, "oxygens_on_one_Si": 12, "O_O_bonds": 0}, "structure_from_the_learned_potentials": {"cell_angstrom": [10.5, 10.5, 31.0], "elements": "O Si O Si O O O Si Si Si Si O O O O O O O Si O O O O O O O O Si Si O O O Si Si Si Si O O O O O Si O Si Si O O Si O O O Si Si Si O O Si O O O O O O O O O O Si Si O O Si O O O Hf Hf O O O O Hf Hf O O Hf O O O Hf Hf O Hf O O O O O O Hf Hf Hf O Hf Hf O O O O O O O O O Hf Hf Hf O O O O Hf Hf O O O Hf O O Hf O Hf Hf O Hf O O O O Hf O O O O O O Th Th O Th Th O O Th O Th Th O O O O O O Th O O Th O Th O O O O O O Th O O Th O", "tags": "000111001000100001110011001000101100001100001110000111111100111110111110122111221122221221111121112222111211111111122221222222111121212122122222111111111111111111111111111111111111", "positions_angstrom": [[5.39, 8.342, 5.72], [2.246, 3.444, 5.803], [2.34, 6.485, 7.787], [0.069, 9.376, 11.725], [8.893, 5.272, 10.476], [6.485, 1.12, 12.452], [1.194, 2.421, 5.086], [0.856, 8.887, 6.302], [7.639, 4.375, 9.998], [4.861, 2.137, 6.418], [2.404, 6.354, 6.158], [0.125, 1.775, 7.411], [9.646, 9.426, 10.363], [1.341, 10.381, 5.864], [5.27, 7.155, 8.035], [6.27, 3.005, 6.43], [5.158, 4.375, 8.278], [3.708, 3.884, 10.139], [1.368, 1.56, 11.383], [10.48, 8.386, 17.641], [3.773, 2.955, 5.511], [7.704, 4.504, 8.314], [9.678, 9.896, 13.032], [3.971, 6.279, 11.101], [3.962, 6.274, 5.79], [1.108, 8.76, 7.899], [5.166, 8.475, 10.312], [6.443, 4.4, 7.283], [5.823, 9.786, 6.333], [7.312, 9.922, 5.744], [7.433, 0.236, 10.279], [1.628, 7.661, 5.563], [4.635, 4.835, 11.114], [6.844, 1.628, 10.928], [0.986, 2.712, 8.391], [5.941, 8.342, 8.891], [6.418, 5.698, 6.29], [5.719, 9.681, 7.962], [2.836, 1.993, 11.97], [1.273, 10.424, 11.487], [4.353, 1.982, 7.969], [0.433, 1.247, 5.907], [5.031, 0.62, 5.86], [8.786, 10.09, 6.297], [0.268, 7.354, 16.419], [3.913, 8.588, 12.407], [6.216, 6.931, 13.193], [1.553, 7.498, 8.801], [9.752, 8.802, 6.034], [9.444, 0.815, 5.445], [1.853, 4.984, 5.468], [3.31, 3.061, 13.077], [10.459, 5.2, 9.981], [3.752, 7.856, 10.986], [7.999, 8.487, 14.37], [0.499, 7.884, 12.103], [9.413, 9.275, 14.534], [5.539, 2.133, 10.128], [0.121, 3.906, 9.038], [8.699, 10.322, 7.912], [7.518, 8.343, 9.298], [6.223, 4.904, 10.664], [4.429, 4.157, 12.568], [0.278, 6.644, 9.3], [1.414, 1.894, 9.757], [2.088, 3.343, 7.402], [2.514, 8.077, 9.978], [8.402, 9.747, 9.396], [4.642, 3.054, 9.122], [7.874, 2.863, 10.621], [8.012, 4.522, 18.547], [5.295, 6.881, 6.433], [0.011, 8.066, 14.945], [7.82, 0.738, 25.91], [7.492, 9.488, 24.097], [7.115, 4.76, 20.537], [2.912, 1.106, 16.819], [1.078, 7.71, 22.303], [10.261, 0.743, 25.859], [4.964, 9.494, 23.901], [0.725, 0.822, 22.172], [5.572, 6.354, 17.932], [1.13, 4.238, 24.386], [2.57, 4.236, 25.912], [5.011, 7.742, 25.859], [8.966, 5.988, 25.486], [3.557, 3.021, 17.024], [7.82, 4.238, 25.914], [2.243, 2.488, 24.098], [3.225, 4.815, 19.799], [8.77, 7.054, 18.474], [9.177, 2.367, 17.045], [5.267, 2.389, 21.777], [10.155, 5.975, 19.496], [2.57, 0.737, 25.912], [6.79, 2.705, 20.281], [2.549, 6.456, 14.101], [3.749, 0.823, 21.687], [7.492, 2.489, 24.098], [3.715, 5.987, 25.487], [3.716, 9.486, 25.486], [6.38, 4.239, 24.387], [3.489, 5.896, 18.054], [0.196, 5.946, 21.575], [7.593, 8.691, 20.909], [2.242, 9.488, 24.097], [7.154, 6.784, 19.753], [8.778, 10.349, 21.361], [5.958, 4.794, 16.571], [3.653, 3.198, 20.897], [8.415, 8.946, 19.001], [6.175, 4.186, 22.254], [2.062, 6.268, 20.378], [0.954, 4.251, 22.22], [4.758, 9.58, 21.811], [1.129, 0.738, 24.386], [8.966, 2.488, 25.487], [10.261, 4.243, 25.856], [10.215, 2.495, 23.902], [4.735, 6.841, 15.805], [7.821, 7.738, 25.911], [1.13, 7.738, 24.384], [8.966, 9.488, 25.486], [2.57, 7.736, 25.91], [10.214, 9.497, 23.9], [10.214, 5.997, 23.9], [0.048, 9.355, 21.746], [5.432, 9.736, 14.274], [8.91, 4.457, 21.408], [5.458, 10.146, 18.275], [2.242, 5.986, 24.097], [5.754, 1.27, 14.529], [6.38, 7.738, 24.386], [3.445, 8.656, 20.679], [6.379, 0.737, 24.385], [6.29, 0.738, 22.332], [7.493, 5.987, 24.1], [10.261, 7.743, 25.856], [0.887, 9.747, 19.916], [3.715, 2.487, 25.488], [4.965, 2.494, 23.903], [5.01, 4.242, 25.858], [5.011, 0.739, 25.858], [4.964, 5.996, 23.902], [9.25, 7.699, 21.426], [4.164, 2.35, 14.261], [3.108, 4.831, 15.923], [0.062, 2.263, 14.724], [0.876, 3.939, 16.11], [6.827, 2.811, 17.487], [7.316, 6.169, 14.978], [5.302, 4.985, 19.473], [9.689, 6.17, 16.725], [9.119, 2.186, 21.816], [7.25, 0.648, 18.052], [9.614, 0.235, 18.104], [3.463, 8.33, 14.875], [7.117, 2.418, 15.265], [9.524, 10.488, 15.592], [2.861, 9.48, 16.683], [5.977, 9.821, 20.176], [7.268, 7.147, 17.052], [1.758, 1.149, 15.139], [2.042, 1.5, 20.28], [2.068, 3.818, 13.81], [1.23, 1.19, 17.927], [10.315, 3.969, 18.174], [1.788, 6.881, 16.519], [6.412, 8.905, 12.551], [0.263, 2.147, 12.428], [4.836, 8.249, 18.199], [6.213, 8.077, 22.208], [5.101, 0.809, 16.465], [10.03, 2.049, 19.795], [1.797, 3.62, 19.153], [2.462, 8.144, 18.868], [9.107, 5.279, 14.052], [3.739, 0.535, 18.782], [0.601, 5.912, 13.194], [0.909, 5.031, 11.256]]}, "structure_after_r2SCAN": {"cell_angstrom": [10.5, 10.5, 31.0], "elements": "O Si O Si O O O Si Si Si Si O O O O O O O Si O O O O O O O O Si Si O O O Si Si Si Si O O O O O Si O Si Si O O Si O O O Si Si Si O O Si O O O O O O O O O O Si Si O O Si O O O Hf Hf O O O O Hf Hf O O Hf O O O Hf Hf O Hf O O O O O O Hf Hf Hf O Hf Hf O O O O O O O O O Hf Hf Hf O O O O Hf Hf O O O Hf O O Hf O Hf Hf O Hf O O O O Hf O O O O O O Th Th O Th Th O O Th O Th Th O O O O O O Th O O Th O Th O O O O O O Th O O Th O", "tags": "000111001000100001110011001000101100001100001110000111111100111110111110122111221122221221111121112222111211111111122221222222111121212122122222111111111111111111111111111111111111", "positions_angstrom": [[5.39, 8.342, 5.72], [2.246, 3.444, 5.803], [2.34, 6.485, 7.787], [0.004, 9.512, 11.619], [8.931, 5.311, 10.468], [6.62, 1.298, 12.407], [1.194, 2.421, 5.086], [0.856, 8.887, 6.302], [7.696, 4.398, 9.984], [4.861, 2.137, 6.418], [2.404, 6.354, 6.158], [0.125, 1.775, 7.411], [9.741, 9.471, 10.178], [1.341, 10.381, 5.864], [5.27, 7.155, 8.035], [6.27, 3.005, 6.43], [5.158, 4.375, 8.278], [3.766, 3.904, 10.165], [1.31, 1.7, 11.39], [10.506, 9.136, 17.41], [3.773, 2.955, 5.511], [7.704, 4.504, 8.314], [9.383, 10.104, 12.688], [4.077, 6.296, 11.203], [3.962, 6.274, 5.79], [1.108, 8.76, 7.899], [5.186, 8.474, 10.293], [6.443, 4.4, 7.283], [5.823, 9.786, 6.333], [7.312, 9.922, 5.744], [7.454, 0.225, 10.279], [1.628, 7.661, 5.563], [4.705, 4.829, 11.154], [6.94, 1.682, 10.869], [0.986, 2.712, 8.391], [5.941, 8.342, 8.891], [6.418, 5.698, 6.29], [5.719, 9.681, 7.962], [2.779, 2.111, 11.98], [1.226, 10.556, 11.543], [4.353, 1.982, 7.969], [0.433, 1.247, 5.907], [5.031, 0.62, 5.86], [8.786, 10.09, 6.297], [0.367, 8.159, 16.17], [3.935, 8.724, 12.336], [6.561, 7.099, 13.064], [1.553, 7.498, 8.801], [9.752, 8.802, 6.034], [9.444, 0.815, 5.445], [1.853, 4.984, 5.468], [3.272, 3.15, 13.104], [10.49, 5.228, 9.95], [3.801, 7.863, 10.996], [8.102, 8.77, 14.342], [0.397, 8.034, 12.053], [9.356, 9.802, 14.314], [5.615, 2.143, 10.076], [0.121, 3.906, 9.038], [8.699, 10.322, 7.912], [7.524, 8.342, 9.269], [6.281, 4.89, 10.669], [4.539, 4.095, 12.588], [0.241, 6.665, 9.22], [1.445, 1.915, 9.738], [2.088, 3.343, 7.402], [2.536, 8.009, 9.992], [8.401, 9.741, 9.369], [4.662, 3.055, 9.128], [7.981, 2.875, 10.518], [8.089, 5.311, 18.145], [5.295, 6.881, 6.433], [0.224, 8.939, 14.728], [8.132, 1.601, 25.639], [7.804, 10.351, 23.825], [7.29, 5.508, 20.185], [2.996, 1.736, 16.538], [1.351, 8.551, 22.042], [10.573, 1.606, 25.588], [5.275, 10.357, 23.629], [0.981, 1.613, 21.888], [5.529, 7.061, 17.597], [1.441, 5.101, 24.114], [2.881, 5.1, 25.641], [5.322, 8.606, 25.587], [9.278, 6.851, 25.214], [3.933, 3.545, 16.796], [8.132, 5.101, 25.643], [2.554, 3.351, 23.826], [3.333, 5.629, 19.739], [8.83, 7.735, 18.137], [9.293, 3.018, 16.845], [5.522, 3.18, 21.5], [10.284, 6.757, 19.165], [2.882, 1.6, 25.64], [6.699, 3.553, 19.778], [2.557, 6.827, 13.994], [4.136, 1.583, 21.477], [7.804, 3.352, 23.827], [4.026, 6.85, 25.215], [4.027, 10.35, 25.214], [6.691, 5.102, 24.116], [3.49, 6.485, 17.872], [0.432, 6.814, 21.292], [7.81, 9.381, 20.638], [2.554, 10.351, 23.826], [7.486, 7.505, 19.671], [9.062, 11.091, 20.816], [5.977, 5.43, 16.27], [3.852, 3.947, 20.684], [8.344, 9.616, 18.631], [6.535, 4.931, 21.968], [2.141, 7.15, 20.09], [1.321, 5.211, 21.929], [4.907, 10.234, 21.564], [1.441, 1.601, 24.115], [9.278, 3.352, 25.216], [10.573, 5.106, 25.584], [10.527, 3.358, 23.63], [4.593, 7.485, 15.699], [8.132, 8.601, 25.64], [1.442, 8.601, 24.112], [9.277, 10.351, 25.215], [2.882, 8.6, 25.638], [10.526, 10.36, 23.629], [10.525, 6.86, 23.629], [0.286, 10.152, 21.505], [5.471, 10.077, 14.153], [9.142, 5.034, 20.931], [5.669, 10.79, 18.135], [2.554, 6.85, 23.826], [5.882, 1.635, 14.422], [6.691, 8.601, 24.114], [3.559, 9.425, 20.48], [6.691, 1.6, 24.114], [6.905, 1.801, 22.043], [7.804, 6.85, 23.828], [10.573, 8.606, 25.585], [1.072, 10.466, 19.646], [4.027, 3.35, 25.216], [5.276, 3.357, 23.632], [5.322, 5.105, 25.587], [5.323, 1.603, 25.586], [5.275, 6.86, 23.631], [9.494, 8.511, 21.266], [4.024, 2.285, 14.268], [3.143, 5.408, 15.859], [-0.221, 2.864, 14.64], [1.006, 4.682, 16.069], [6.758, 3.448, 17.267], [7.602, 6.409, 14.911], [5.382, 5.962, 19.346], [9.75, 6.98, 16.271], [9.205, 2.875, 21.612], [7.414, 1.433, 17.997], [9.703, 0.949, 18.085], [3.339, 8.882, 14.672], [7.089, 3.07, 14.998], [9.254, 11.139, 15.19], [2.982, 10.175, 16.46], [6.167, 10.581, 20.053], [7.284, 7.692, 16.796], [1.525, 1.794, 15.144], [2.347, 2.236, 20.031], [2.142, 4.134, 13.699], [1.466, 1.909, 17.826], [10.42, 4.627, 18.111], [1.872, 7.686, 16.343], [6.536, 9.122, 12.547], [0.181, 2.379, 12.311], [4.952, 8.927, 18.062], [6.452, 8.863, 21.982], [5.395, 1.31, 16.331], [10.15, 2.762, 19.557], [1.989, 4.381, 18.981], [2.556, 8.93, 18.61], [9.357, 5.165, 14.047], [3.944, 1.174, 18.566], [0.739, 6.064, 13.097], [1.021, 5.14, 11.157]]}, "run_times": ["melt and quench of 2 cells with the learned potential PET-MAD, 64 runs (180 atoms): 2,198 to 5,347 s each on 4 vCPUs (AMD EPYC, Intel Xeon).", "r²SCAN relaxation, 127 runs (180 atoms): 214 to 1,680 s each on 16 vCPUs (AMD EPYC, Intel Xeon).", "HSE06 single point, 4 runs (180 atoms): 546 to 1,137 s each on 16 vCPUs (AMD EPYC, Intel Xeon)."]}